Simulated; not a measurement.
{"formula": "AuSe", "space_group": "I4/m", "property": "band gap", "method": {"name": "HSE06, without phonons or spin–orbit coupling, but for the values that name the coupling", "program": "dft", "known_error": "In our tests HSE06 closed several narrow gaps, of up to 0.3 eV, and an optical one of 0.75 eV. A zero can also be false where the real crystal has a lower symmetry."}, "notes": ["The calculation keeps the crystal's symmetry, so it could miss a gap that needs orbitals or charges to order, or atoms to pair."], "caution": "The crystal's structure or ground state is in some doubt; see the notes after the results.", "values": {"band_gap_eV": 0.0, "band_gap_with_spin_orbit_eV": 0.0}, "measured": ["Measured on AuSe (β, C2/m): band gap 0.7 eV (bulk).", "Measured on AuSe (α, C2/m): band gap 0.6 eV (bulk)."], "structure": {"cell": {"a": 8.46, "c": 5.286}, "sites": [["Au", "8h", 0.0796, 0.2812, 0], ["Se", "8h", 0.2045, 0.6364, 0]], "relaxed_in": "r²SCAN+rVV10", "starting_structure": "a calculated one from the Alexandria database"}, "ground_state": {"method": "r²SCAN+rVV10", "program": "dft", "energy_above_hull_meV_per_atom": 74, "band_gap_eV": 0.0, "band_gap_with_spin_orbit_eV": 0.0, "magnetic_order": "none"}, "notes_on_the_results": {"notes": ["When HSE06 is made self-consistent with spin–orbit coupling, there is still no gap.", "The remaining notes are on the crystal's structure and ground state.", "The crystal lies 74 meV per atom above another structure of this formula, a measured one (COD 1510294) in space group C2/m."]}, "run_times": {"this_property": ["HSE06 single point with band energies (8 atoms, 5×5×5 k-mesh, bands at 11 k-points): 31 s on 16 vCPUs (Intel Xeon).", "r²SCAN+SOC single point with band energies (8 atoms, 160 k-points, with a search for the band edges over many further k-points): 11 s on 16 vCPUs (AMD EPYC).", "HSE06+SOC single point with band energies (8 atoms, 5×5×5 k-mesh, bands at 1 k-point): 2.2 min on 32 vCPUs (Intel Xeon).", "r²SCAN single point, 2 runs (8 atoms): 5 s (45 k-points) and 16 s (500 k-points) on 4 vCPUs (Intel Xeon).", "r²SCAN single point with band energies (8 atoms, 256 k-points, bands at 191 k-points): 11 s on 16 vCPUs (Intel Xeon).", "Together these used 88 vCPU-minutes."]}}